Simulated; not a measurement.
{"formula": "Ca2Rh5AgSi2", "space_group": "P4/mbm", "property": "optical response and colour of a metal", "method": {"name": "r²SCAN", "program": "dft", "known_error": "In our tests on 21 metals, its reflectance near 633 nm missed the measured one by 4 percentage points in the median, but by 19 to 28 in copper, TiN and AuAl₂, and in an earlier test by 38 in VN."}, "notes": ["The spectrum is that of independent particles, without local fields or spin–orbit coupling. The free electrons' damping isn't calculated, but taken as 0.1 eV. The transitions between bands are smeared by 0.1 eV, and their lifetimes, which would smooth peaks and dips, are left out.", "A reflectance is a flat surface's at normal incidence, and the colour is that of its mirror reflection in daylight. They and ε are means over polarisations. The film is free-standing and has that mean ε, and the sunlight is AM1.5G. The sphere is far smaller than the wavelength, and a value for a range is a mean over photon energy.", "The lowest plasmon is taken as the first energy at which ε₁ rises through zero with an ε₂ under 2, or under 5 if that zero is sharp. The strongest peak of energy loss can lie far higher. Over 8 eV ε₁ often grazes zero, so the plasmon can be many eV wide, and another zero could have counted. Its energy hasn't been tested against measurement."], "values": {"unscreened_plasma_energy_of_free_electrons_eV": 3.94, "least_unscreened_plasma_energy_over_polarisations_eV": 2.91, "polarisation_of_plasmon_and_onset": "along c", "lowest_plasmon_eV": 12.77, "interband_onset_eV": null, "reflectance_percent": {"450 nm": 46, "550 nm": 57, "633 nm": 60, "650 nm": 59}, "permittivity_at_633_nm": {"ε1": -5.0, "ε2": 22}, "interband_ε2": {"0.5 eV": 43, "0.75 eV": 32, "1 eV": 20, "1.25 eV": 25, "1.5 eV": 20, "2 eV": 21, "3 eV": 9.3, "5 eV": 6.8}, "plasmonic_quality_−ε1/ε2_at_633_nm": 0.22, "colour_CIELAB": {"L*": 80, "a*": -1, "b*": 10, "C*": 10}, "sunlight_absorbed_by_an_opaque_piece_percent": 43, "daylight_through_a_10_nm_film_percent": 28, "width_of_hyperbolic_range_eV": 0.0, "absorption_of_a_small_sphere_in_water_um2_per_um3": {"400 to 700 nm": 21, "700 to 1350 nm": 5.8}, "mean_interband_ε2_from_800_to_2500_nm": 26}, "structure": {"cell": {"a": 9.956, "c": 3.303}, "sites": [["Ca", "4g", 0.174, 0.674, 0], ["Rh", "2c", 0, 0.5, 0.5], ["Rh", "8j", 0.069, 0.2174, 0.5], ["Ag", "2a", 0, 0, 0], ["Si", "4g", 0.3739, 0.8739, 0]], "relaxed_in": "r²SCAN", "starting_structure": "a calculated one from the Alexandria database"}, "ground_state": {"method": "r²SCAN", "program": "dft", "energy_above_hull_meV_per_atom": 68, "magnetic_order": "none"}, "notes_on_the_results": {"notes": ["The free electrons' plasma energy is 3.94 eV (2.9 across c and 5.4 along c). The plasmon is given for light polarised along c, where the crystal conducts best. That polarisation's ε₁ first rises through zero at 1.45 eV, but with an ε₂ of 14 that is too damped to count as a plasmon. The lowest zero that is sharp, or has little loss, is the plasmon at 12.77 eV.", "For light polarised along c, the ε₂ of the transitions between bands is already over 1 at 0.3 eV, the lowest energy that is looked at, so no onset is given. A clear window, in which it stays under 1 just above the plasmon, is looked for only where the plasmon lies under 5 eV.", "At 633 nm, depending on the polarisation, it reflects 57% across c and 64% along c, a contrast of 7 points.", "The absorption of a small sphere of it in water has no strong, clear peak between 0.5 and 5 eV, but rises to 59 μm² per μm³ by 5 eV. The sphere's plasmon needs ε₁ near −3.5 and a small ε₂.", "From 7.28 eV to 8 eV, the highest that is looked at, ε₁ is negative for one polarisation and positive for another, and that is the widest of several such stretches. But to count as hyperbolic it has to be larger in size than ε₂ in both, and no such range is 0.05 eV wide. Within that stretch it comes nearest at 7.68 eV, where ε is 0.50 + 3.2i across c and −0.43 + 4.5i along c."]}, "run_times": {"this_property": ["r²SCAN single point with independent-particle optics (20 atoms, 162 k-points, 304 bands, k·p interpolation between the k-points): 9.8 min on 4 vCPUs (Intel Xeon)."]}}